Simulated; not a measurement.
{"formula": "Sc11Ge10", "space_group": "I4/mmm", "property": "core-level shift in X-ray photoemission", "of": {"line": "Ge 3d", "reference": "germanium, in space group 227"}, "method": {"name": "r²SCAN without spin–orbit coupling, with a core electron lifted to the Fermi level on one atom in a supercell of 42 atoms, and the valence electrons relaxed (ΔSCF). Our own script subtracts the reference crystal's result", "program": "VASP 6.6.1, with our DFT code and pydefect 0.10.1 for a charged supercell's images", "known_error": "In our tests on 43 lines of metals it missed the measured shifts by 0.3 eV on average, and Pd's and Pt's in intermetallics were about 0.6 too high."}, "notes": ["The reference is counted from its valence band's top, so the shift is higher than it would be from its Fermi level, by up to its gap. The reference's hole is corrected for its periodic images, and that is subtracted with it.", "The sites of Ge are numbered as the structure lists them, and a value without a site is the mean over its atoms.", "A positive shift is a higher binding energy than the reference's. The initial-state part is from the level's depth in the ground state, and the screening part is positive where the hole is screened less well than in the reference. Satellites, vibrations and surfaces are left out.", "The level's depth is from the crystal's own cell, and the screening part from two runs of the supercell with the same settings, with the hole and without. There the hole's atom is a species of its own, and the others may have softer PAW files.", "The reference was calculated at its measured structure."], "structure": {"cell": {"a": 10.276, "c": 15.308}, "sites": [["Sc", "4e", 0, 0, 0.3372], ["Sc", "8h", 0.1762, 0.1762, 0], ["Sc", "16n", 0, 0.2521, 0.1895], ["Sc", "16n", 0, 0.3282, 0.3984], ["Ge", "4d", 0, 0.5, 0.25], ["Ge", "4e", 0, 0, 0.1158], ["Ge", "8h", 0.3754, 0.3754, 0], ["Ge", "8i", 0.3564, 0, 0], ["Ge", "16m", 0.2069, 0.2069, 0.3213]], "relaxed_in": "r²SCAN", "starting_structure": "a calculated one from the Materials Project"}, "values": {"binding_energy_from_the_fermi_level_eV": 28.41, "binding_energy_shift_eV": -0.95, "initial_state_part_eV": -0.69, "screening_part_eV": -0.25, "binding_energy_from_the_fermi_level_by_site_eV": {"Ge1": 27.93, "Ge2": 28.39, "Ge3": 28.91, "Ge4": 28.16, "Ge5": 28.43}, "binding_energy_shift_by_site_eV": {"Ge1": -1.43, "Ge2": -0.97, "Ge3": -0.45, "Ge4": -1.2, "Ge5": -0.93}, "initial_state_part_by_site_eV": {"Ge1": -1.25, "Ge2": -0.81, "Ge3": -0.05, "Ge4": -0.95, "Ge5": -0.71}, "screening_part_by_site_eV": {"Ge1": -0.18, "Ge2": -0.16, "Ge3": -0.4, "Ge4": -0.25, "Ge5": -0.22}, "counted_from": "the Fermi level", "reference_counted_from": "the valence band's top"}, "ground_state": {"method": "r²SCAN", "program": "our DFT code", "energy_above_hull_meV_per_atom": 17, "magnetic_order": "none"}, "run_times": {"this_property": ["Our DFT code, r²SCAN DFPT permittivity and Born charges with their ground state (2 atoms, 9×9×9 k-mesh, further k-points of its own for the field's response): 6 s on 4 vCPUs (AMD EPYC).", "pydefect, image-charge correction: 3 s on 4 vCPUs (AMD EPYC).", "Its runs, timed or not, include those on its reference."]}}